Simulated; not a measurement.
{"formula": "CaZrO3", "space_group": "Pnma", "property": "relaxed structure and ground state", "method": {"name": "r²SCAN", "program": "dft", "in_general": "The crystal is relaxed with density functional theory in a plane-wave PAW code, using r²SCAN, a meta-GGA functional, with spin. DFT starts from a learned potential's guess (PET-MAD or PET-OMat) where that lies near the starting structure, and from the starting structure too where the guess goes far. A few collinear magnetic orders are tried wherever a moment survives, and the relaxation keeps the starting symmetry unless such an order lowers it. All this is at 0 K, for perfectly ordered crystals, without zero-point energy, spin–orbit coupling, a Hubbard U or long-range dispersion forces."}, "structure": {"cell": {"a": 5.771, "b": 8.013, "c": 5.579}, "sites": [["Ca", "4c", 0.0516, 0.25, 0.4862], ["Zr", "4a", 0, 0, 0], ["O", "4c", 0.4583, 0.25, 0.6078], ["O", "8d", 0.2002, 0.5573, 0.6975]], "relaxed_in": "r²SCAN", "starting_structure": "a measured one from the Crystallography Open Database", "before_relaxation": {"space_group": "Pnma", "cell": {"a": 5.759, "b": 8.007, "c": 5.583}, "sites": [["Ca", "4c", 0.0495, 0.25, 0.4878], ["Zr", "4a", 0, 0, 0], ["O", "4c", 0.4599, 0.25, 0.6044], ["O", "8d", 0.2, 0.5554, 0.6976]]}}, "values": {"volume_Å3_per_atom": 12.9, "density_g_per_cm3": 4.62, "formation_energy_eV_per_atom": -3.595, "cohesive_energy_eV_per_atom": 6.85, "band_gap_eV": 4.58, "least_direct_gap_eV": 4.58, "magnetic_order": "none"}, "measured": ["Measured at an unlisted temperature: a = 5.759 Å, b = 8.007 Å and c = 5.583 Å (Levin et al., Journal of Solid State Chemistry 175, 170, 2003; COD 1532747). The relaxed volume is 0.2% larger. In the measured cell, the relaxed fractional coordinates put every atom within 0.03 Å of its measured place."], "notes_on_the_results": {"notes": ["Relaxed CaZrO₃: space group Pnma, 20 atoms in the primitive cell, 12.90 Å³ per atom, 4.62 g/cm³", "Neighbours: Ca has 8 O at 2.33 to 2.86 Å [1 more O at 3.36 Å]. Zr has 6 O (4 at 2.10 and 2 at 2.11 Å) [ZrO₆ octahedron]. O1 has 2 Zr at 2.11 Å (144° apart) and 2 Ca at 2.33 and 2.44 Å. O2 has 2 Zr at 2.10 Å (146° apart) and 3 Ca (1 at 2.35, 1 at 2.65 and 1 at 2.86 Å). The shortest Ca–Zr distance is 3.27 Å and Ca–Ca 3.91 Å.", "Formation energy: −3.595 eV per atom, from fcc Ca (space group Fm-3m), ω-Zr (space group P6/mmm, lower in r²SCAN than its usual form) and O₂ molecules.", "Magnetism: no moments survive from a start with parallel spins.", "Band gap (r²SCAN): 4.58 eV, direct, at Γ."]}, "run_times": {"this_calculation": ["r²SCAN single point, 2 runs (20 atoms): 8 s (36 k-points, spin-polarised) and 18 s (150 k-points) on 4 vCPUs.", "r²SCAN relaxation (20 atoms, 36 k-points, 4 steps): 6 s on 16 vCPUs (AMD EPYC).", "r²SCAN single point with band energies, 2 runs (20 atoms, 36 k-points): 19 s (bands at 15 k-points) and 78 s (bands at 72 k-points) on 4 vCPUs.", "Together these used 9.8 vCPU-minutes."]}}